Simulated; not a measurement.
{"formula": "Ba4Pd3Ga", "space_group": "Pmm2", "property": "Bader charges", "method": {"name": "r²SCAN, with Bader's analysis of the density", "program": "our DFT code", "known_error": "In our tests on over 100 crystals, our DFT code's and VASP's mean charges of an element differed by 0.01 e in the median, and by about 0.3 e at most, in perchlorates, where our DFT code's match a calculation with all the electrons."}, "notes": ["Sites are numbered by element in the order of the structure's list, and are given only where an element's atoms differ by 0.05 e or more.", "A Bader charge is not an oxidation state: in a salt it's usually smaller, and in an alloy it also counts how the atoms share the space.", "Our own script averages the atoms' charges, and gives any maximum of the density on a bond between two like atoms of a non-metal or metalloid to those atoms.", "Electrons between the atoms, as in an electride, count as an atom's unless the density has a maximum there."], "values": {"mean_charges_e": {"Ba": 1.12, "Pd": -1.24, "Ga": -0.77}, "charges_of_unlike_sites_e": {"Pd1": -1.21, "Pd2": -1.23, "Pd3": -1.27}, "mean_basin_volumes_Å3": {"Ba": 31.3, "Pd": 33.7, "Ga": 32.1}}, "structure": {"cell": {"a": 4.543, "b": 4.688, "c": 12.135}, "sites": [["Ba", "1a", 0, 0, 0], ["Ba", "1b", 0, 0.5, 0.2956], ["Ba", "1c", 0.5, 0, 0.5148], ["Ba", "1d", 0.5, 0.5, 0.7747], ["Pd", "1a", 0, 0, 0.7129], ["Pd", "1b", 0, 0.5, 0.5737], ["Pd", "1c", 0.5, 0, 0.1882], ["Ga", "1d", 0.5, 0.5, 0.0966]], "relaxed_in": "r²SCAN", "starting_structure": "a calculated one from the Alexandria database"}, "ground_state": {"method": "r²SCAN", "program": "our DFT code", "energy_above_hull_meV_per_atom": 44, "magnetic_order": "none"}, "run_times": {"this_property": ["Our DFT code, r²SCAN single point with Bader charges (8 atoms, 336 k-points): 47 s on 4 vCPUs (AMD EPYC)."]}}